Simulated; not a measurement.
{"material": "amorphous Al₅₀Si₅₀ oxynitride with 7% N", "nominal_atomic_percent": {"Al": 18.58, "N": 4.4, "O": 58.44, "Si": 18.58}, "how_its_cells_were_made": "The learned potential PET-MAD-S 1.6 cooled 6 melts of about 99 atoms (starting temperature 3800 to 4200 K) at 84 to 92 K/ps, with its pressure corrected to DFT's, to 45% of their starting temperature, and then to 300 K in a few ps. VASP, in r²SCAN+rVV10 without spin, then relaxed each glass's atoms and volume at 0 K. Springs kept the hot anions from pairing. So fast a quench leaves more disorder than a real glass has, and the composition may really crystallise or unmix.", "cell": "Number 5 of 6. One cell's values scatter about the glass's.", "atoms_in_the_cell": {"Al": 19, "N": 5, "O": 59, "Si": 19}, "structure": {"method": "A learned potential's quench, last relaxed in r²SCAN+rVV10 by our DFT code.", "cubic_cell_side_angstrom": 10.756, "positions_angstrom": {"Al": [[9.85, 9.89, 9.03], [10.35, 3.07, 0.14], [9.76, 0.1, 3.63], [1.75, 5.52, 0.1], [4.39, 6.66, 9.92], [2.04, 3.05, 5.83], [3.97, 0.12, 5.8], [3.81, 9.75, 0.18], [10.21, 2.61, 5.8], [0.47, 10.57, 1.06], [4.39, 2.51, 1.93], [8.45, 3.77, 2.59], [3.24, 5.48, 7.88], [8.45, 7.82, 6.54], [1.58, 8.57, 10.09], [10.08, 5.22, 6.26], [2.11, 2.24, 0.21], [3.45, 5.81, 5.39], [8.86, 5.74, 1.1]], "N": [[3.4, 4.25, 6.52], [8.95, 6.3, 10.16], [5.51, 8.95, 4.19], [9.2, 8.19, 8.46], [9.71, 6.86, 5.33]], "O": [[2.08, 9.87, 0.52], [7.38, 7.12, 4.39], [10.67, 9.4, 10.48], [1.86, 2.17, 4.35], [5.54, 6.66, 2.63], [2.47, 5.7, 4.02], [4.84, 4.12, 2.32], [7.83, 2.0, 8.14], [6.97, 0.08, 1.42], [9.79, 1.47, 4.66], [3.19, 8.11, 3.32], [7.88, 8.64, 0.31], [0.48, 1.53, 0.62], [2.07, 1.7, 9.27], [7.52, 0.02, 3.94], [5.39, 1.49, 2.9], [7.96, 2.18, 2.7], [4.9, 6.05, 8.2], [5.31, 5.75, 0.25], [7.06, 4.51, 8.46], [10.54, 0.47, 8.28], [7.58, 9.24, 6.14], [3.31, 10.69, 4.02], [9.47, 10.44, 1.78], [4.64, 2.58, 8.41], [0.73, 7.53, 3.32], [8.67, 2.52, 0.01], [6.13, 3.23, 6.41], [3.62, 1.82, 6.15], [6.31, 1.79, 10.22], [10.57, 5.83, 7.81], [2.28, 6.43, 1.46], [8.41, 0.07, 9.95], [3.98, 2.52, 0.16], [0.48, 4.11, 5.55], [3.34, 9.51, 6.63], [0.76, 6.87, 10.08], [1.47, 8.68, 8.34], [7.31, 4.9, 1.67], [1.1, 8.52, 5.76], [8.68, 4.73, 4.04], [2.73, 6.83, 6.81], [6.6, 7.28, 9.24], [2.95, 5.57, 9.57], [9.76, 4.25, 1.45], [9.81, 9.3, 4.36], [0.84, 0.11, 2.9], [3.53, 8.16, 10.15], [1.35, 3.87, 0.34], [9.09, 6.81, 2.45], [0.89, 2.14, 6.87], [8.9, 3.73, 6.56], [7.46, 6.46, 6.94], [5.67, 0.26, 5.83], [10.57, 3.04, 9.11], [4.51, 9.78, 1.74], [2.78, 1.71, 2.01], [4.39, 0.14, 9.77], [5.03, 6.4, 5.21]], "Si": [[7.84, 1.69, 9.74], [10.19, 6.73, 9.07], [4.78, 1.68, 9.75], [0.02, 8.09, 4.66], [8.71, 6.34, 3.94], [2.17, 6.89, 2.98], [5.8, 7.25, 4.11], [0.66, 1.82, 8.48], [7.48, 3.38, 7.36], [8.08, 7.69, 9.78], [8.23, 10.16, 0.75], [2.13, 1.0, 3.34], [2.19, 8.44, 6.93], [4.57, 2.95, 6.85], [6.9, 1.0, 2.76], [4.16, 9.38, 3.23], [6.62, 9.97, 5.09], [6.54, 6.03, 8.14], [5.7, 5.33, 1.73]]}}, "density": {"method": "The volume that VASP's r²SCAN+rVV10 gave after the learned potential's quench.", "known_error": "It was 4% from the measured density (root mean square) in 45 oxide glasses and dense films.", "g_per_cm3": 2.75}, "thermal_conductivity": {"method": "Calculated by the harmonic theory of Allen and Feldman, in r²SCAN+rVV10 without spin, by our plane-wave PAW DFT code. That relaxed the cell's atoms again at its volume, to 0.003 eV/Å, and found its force constants by perturbation theory, at 500 eV and Γ. They were interpolated to 4×4×4 wavevectors, with the long-ranged forces of the Born charges. A mode's diffusivity sums its couplings to the others by the heat flux, and we gave that sum's delta function a Gaussian's standard deviation of 1.5 meV, which is four spacings of the lower half of the modes. The modes have Bose–Einstein statistics, and the structure is frozen at every temperature. Anharmonicity, the long free paths of sound waves, any electrons' heat and a film's interfaces are left out.", "known_error": "It usually reads low, and it failed its check on films. For about 55 bulk oxide glasses at room temperature, it gave a median 0.8 of the measured value, and 0.65 to 1.1 for eight in ten. About a quarter of those were measured as diffusivities, which we multiplied by our own heat capacities. For 19 oxide and nitride films the median was 0.8 too, but that range was 0.5 to 1.6, and it predicted the changes between one laboratory's films no better than assuming none. In–Zn and In–Ga–Zn oxides read 0.45 to 0.75, and no oxide of Hf or Zr could be checked. Other temperatures are nearly unchecked, and the cold values can be much lower still, as Si₃N₄'s was at 100 K.", "at_300_k_w_per_m_k": 1.12, "along_x_y_and_z_at_300_k_w_per_m_k": [1.21, 1.13, 1.03], "by_temperature_w_per_m_k": {"100 K": 0.491, "150 K": 0.725, "200 K": 0.897, "250 K": 1.02, "300 K": 1.12, "400 K": 1.25, "500 K": 1.32, "600 K": 1.37}}, "dielectric_response": {"method": "Perturbation theory in r²SCAN+rVV10 by our DFT code, on a shifted 2×2×2 mesh, with the ions' part from the harmonic modes at Γ. One soft mode can dominate that part in a cell.", "known_error": "These weren't themselves checked against measurements. In 356 oxide cells both constants were a median 2% above those of a method in VASP, whose static constant erred by about 25% against measured oxides. That one was 1.6 to 1.8 times too high for five of nine films with much La or Zr, and only 0.4 to 0.6 of the four highest measured constants, those of Nb₂O₅, SrTa₂O₆, LaLuO₃ and a bismuth borate.", "electronic_dielectric_constant": 2.61, "static_dielectric_constant": 6.41, "mean_born_charges_e": {"Al": 2.77, "N": -2.03, "O": -1.75, "Si": 3.19}}, "run_times": ["r²SCAN+rVV10 relaxation, perturbation theory with a field and Allen–Feldman sums in our DFT code (102 atoms): 371 s on 16 vCPUs (AMD EPYC)."]}